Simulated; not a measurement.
{"formula": "Bi4As3Se", "space_group": "Pm", "property": "optical response and colour of a metal", "method": {"name": "r²SCAN+rVV10", "program": "dft", "known_error": "In our tests on 21 metals, its reflectance near 633 nm missed the measured one by 4 percentage points in the median, but by 19 to 28 in copper, TiN and AuAl₂, and in an earlier test by 38 in VN."}, "notes": ["The spectrum is that of independent particles, without local fields or spin–orbit coupling. The free electrons' damping isn't calculated, but taken as 0.1 eV. The transitions between bands are smeared by 0.1 eV, and their lifetimes, which would smooth peaks and dips, are left out.", "A reflectance is a flat surface's at normal incidence, and the colour is that of its mirror reflection in daylight. They and ε are means over polarisations. The film is free-standing and has that mean ε, and the sunlight is AM1.5G. The sphere is far smaller than the wavelength, and a value for a range is a mean over photon energy.", "The lowest plasmon is taken as the first energy at which ε₁ rises through zero with an ε₂ under 2, or under 5 if that zero is sharp. The strongest peak of energy loss can lie far higher. Over 8 eV ε₁ often grazes zero, so the plasmon can be many eV wide, and another zero could have counted. Its energy hasn't been tested against measurement."], "values": {"unscreened_plasma_energy_of_free_electrons_eV": 4.43, "least_unscreened_plasma_energy_over_polarisations_eV": 3.65, "polarisation_of_plasmon_and_onset": "in the direction in which the crystal conducts best", "lowest_plasmon_eV": 15.61, "interband_onset_eV": null, "reflectance_percent": {"450 nm": 79, "550 nm": 76, "633 nm": 75, "650 nm": 75}, "permittivity_at_633_nm": {"ε1": -22, "ε2": 51}, "interband_ε2": {"0.5 eV": 71, "0.75 eV": 45, "1 eV": 38, "1.25 eV": 45, "1.5 eV": 58, "2 eV": 48, "3 eV": 12, "5 eV": 2.7}, "plasmonic_quality_−ε1/ε2_at_633_nm": 0.43, "colour_CIELAB": {"L*": 90, "a*": 0, "b*": -2, "C*": 2}, "sunlight_absorbed_by_an_opaque_piece_percent": 29, "daylight_through_a_10_nm_film_percent": 8, "width_of_hyperbolic_range_eV": 0.0, "absorption_of_a_small_sphere_in_water_um2_per_um3": {"400 to 700 nm": 6.4, "700 to 1350 nm": 2.2}, "mean_interband_ε2_from_800_to_2500_nm": 48}, "structure": {"cell": {"a": 7.433, "b": 4.116, "c": 7.583, "beta": 107.42}, "sites": [["Bi", "1a", 0, 0, 0], ["Bi", "1a", 0.4833, 0, 0.4837], ["Bi", "1b", 0.0049, 0.5, 0.5122], ["Bi", "1b", 0.4978, 0.5, 0.0174], ["As", "1a", 0.2074, 0, 0.7438], ["As", "1a", 0.7057, 0, 0.2431], ["As", "1b", 0.2114, 0.5, 0.2457], ["Se", "1b", 0.7021, 0.5, 0.7435]], "relaxed_in": "r²SCAN+rVV10", "starting_structure": "a calculated one from the Alexandria database"}, "ground_state": {"method": "r²SCAN+rVV10", "program": "dft", "energy_above_hull_meV_per_atom": 58, "magnetic_order": "none"}, "notes_on_the_results": {"notes": ["The DFT code found the electrons' ground state again for the spectrum, with its own PAW datasets, at the structure that an earlier build had relaxed. The spectrum's ε₁ includes, at each photon energy, the part from the empty bands above those that are summed, and from the atoms' cores where their datasets allow that.", "The free electrons' plasma energy is 4.43 eV (5.5 nearly perpendicular to the ab plane, 3.8 along b and 3.6 at 3° from a). The plasmon is given for light polarised in the direction in which the crystal conducts best. That polarisation's ε₁ first rises through zero at 1.16 eV, but with an ε₂ of 40 that is too damped to count as a plasmon. The lowest zero that is sharp, or has little loss, is the plasmon at 15.61 eV.", "Up to 8 eV, the mean ε₂ of the transitions between bands has local peaks of 68 at 1.7 eV and 4.0 at 6.3 eV. For light polarised in the direction in which the crystal conducts best, the ε₂ of the transitions between bands is already over 1 at 0.3 eV, the lowest energy that is looked at, so no onset is given. A clear window, in which it stays under 1 just above the plasmon, is looked for only where the plasmon lies under 5 eV.", "At 633 nm, depending on the polarisation, the reflectance runs from 72 to 77%, a contrast of 5 points.", "The absorption of a small sphere of it in water has no strong, clear peak between 0.5 and 5 eV, but rises to 186 μm² per μm³ by 5 eV. The sphere's plasmon needs ε₁ near −3.5 and a small ε₂.", "From 0.57 eV to 1.19 eV, ε₁ is negative for one polarisation and positive for another, and that is the widest of several such stretches. But to count as hyperbolic it has to be larger in size than ε₂ in both, and no such range is 0.05 eV wide. Within that stretch it comes nearest at 0.81 eV, where ε is −41 + 63i nearly perpendicular to the ab plane and 29 + 43i along b.", "ε₁ only grazes zero at the plasmon of 15.61 eV, so a small change in ε₁ would remove that crossing. At energies just above the plasmon it stays under 0.01, and it turns negative again at 15.78 eV. Its widest positive stretch after that is from 16.29 eV to the spectrum's end, at 19.37 eV."]}, "run_times": {"this_property": ["r²SCAN+rVV10 single point with independent-particle optics (8 atoms, 294 k-points, 63 empty bands, k·p interpolation between 147 of the k-points): 73 s on 16 vCPUs (Intel Xeon)."]}}